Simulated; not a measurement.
{"formula": "AgAuTe2S2", "space_group": "P2/c", "property": "electric field gradients and quadrupole couplings", "method": {"name": "r²SCAN+rVV10", "program": "dft", "known_error": "These runs use's own PAW data, which differ from the ground state's."}, "notes": ["The gradients are for atoms at rest. Vzz is the tensor's principal value of largest size. A coupling is the size of eQVzz/h, for the isotope's tabulated quadrupole moment Q (Stone, IAEA, INDC(NDS)-0833, 2021).", "Spin–orbit coupling is left out, which can move the gradients at and beside Au and Te. In our tests it moved some heavy elements' by next to nothing, and Bi's in Bi₂Se₃ by over half.", "The remaining notes are on the crystal's structure and ground state.", "r²SCAN+rVV10 puts Cu's and Ag's filled d levels too high, so such a compound's gap is typically 0.6 to 1.1 eV too narrow, and can close."], "caution": "Some of these results are doubtful; see the notes after them.", "values": {"sites": {"Ag": {"Vzz_1e21_V_per_m2": -5.82, "asymmetry": 0.0}, "Au": {"Vzz_1e21_V_per_m2": 22.5, "asymmetry": 0.15, "Vzz_axis": "at 87° to its shortest bond (to S)", "isotope": "197Au", "quadrupole_coupling_size_MHz": 297, "highest_NQR_line_MHz": 149}, "Te": {"Vzz_1e21_V_per_m2": -62.1, "asymmetry": 0.97}, "S": {"Vzz_1e21_V_per_m2": 14.1, "asymmetry": 1.0, "isotope": "33S", "quadrupole_coupling_size_MHz": 23.7, "highest_NQR_line_MHz": 13.7}}}, "structure": {"cell": {"a": 8.526, "b": 4.261, "c": 9.468, "beta": 121.79}, "sites": [["Ag", "2e", 0, 0.0339, 0.25], ["Au", "2b", 0.5, 0.5, 0], ["Te", "4g", 0.2959, 0.0977, 0.0583], ["S", "4g", 0.2274, 0.4349, 0.2292]], "relaxed_in": "r²SCAN+rVV10", "starting_structure": "a calculated one from the Open Quantum Materials Database"}, "ground_state": {"method": "r²SCAN+rVV10", "program": "dft", "energy_above_hull_meV_per_atom": 64, "magnetic_order": "none"}, "notes_on_the_results": {"notes": ["Among the atoms of Au, Vzz lies along 2 different directions.", "By Löwdin's projections in the DFT code, Au's d orbitals hold 9.49 electrons, and dxy + dx²−y² − (dxz + dyz)/2 − dz² is −0.30, with z along the axis of Vzz. These counts move charge from anions to cations, so they compare only between sites with like neighbours, and to about 0.03 electron. A positive imbalance makes Vzz more positive, but uneven p orbitals, which aren't counted, often outweigh it.", "The gradient at Au is less sure than the known error says. Those of linear gold(I) were 11 to 38% too small, and those of square-planar gold(III) up to 1.9 mm/s off, most of all where the measured one is near zero.", "At Ag, Te and S, a coarser mesh of k-points may change the gradient by up to a quarter, or by 0.04 × 10²¹ V/m² where it is small.", "Where the asymmetry is near 1, Vzz's sign and axis say little."]}, "run_times": {"this_property": ["r²SCAN+rVV10 single point with electric field gradients (12 atoms, 672 k-points): 53 s on 16 vCPUs (Intel Xeon).", "r²SCAN+rVV10 single point with electric field gradients on a coarser k-mesh as a check (12 atoms, 324 k-points): 60 s on 4 vCPUs (Intel Xeon).", "r²SCAN+rVV10 single point (12 atoms, 324 k-points): 17 s on 16 vCPUs (AMD EPYC).", "Together these used 23 vCPU-minutes."]}}